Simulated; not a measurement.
{"formula": "Sc3CoGa", "space_group": "Fmmm", "property": "electric field gradients and quadrupole couplings", "method": {"name": "r²SCAN", "program": "dft", "known_error": "In our tests on 74 crystals, none a known magnet or with a U, 83 quadrupole couplings lay typically 10% from the measured ones, but small ones can be far off, and in four salts with nearly degenerate d orbitals Fe's Mössbauer splittings were mostly 1.6 to 3 times too large."}, "notes": ["The gradients are for atoms at rest. Vzz is the tensor's principal value of largest size. A coupling is the size of eQVzz/h, for the isotope's tabulated quadrupole moment Q (Stone, IAEA, INDC(NDS)-0833, 2021). A site's number counts its element's sites in the structure's order.", "The gradients are those of the magnetic state, whose order, uneven filling of the orbitals or slight distortion can give a site a gradient or an asymmetry that the structure's symmetry forbids. Where it makes a site's atoms differ, the largest is given. An NQR line leaves out the hyperfine field of that order, which would split it.", "The remaining notes are on the crystal's structure and ground state.", "r²SCAN puts the magnetic metals Cr, Fe and Co too low in energy beside many of their compounds, so one that has been made can seem unstable, most of all where that element is among its competing phases.", "r²SCAN can give a metal moments that are too large, or that the real one lacks, and can choose the wrong order."], "caution": "Some of these results are doubtful; see the notes after them.", "structure": {"cell": {"a": 5.976, "b": 8.54, "c": 14.766}, "sites": [["Sc", "8i", 0, 0, 0.1985], ["Sc", "16m", 0, 0.1902, 0.3941], ["Co", "8f", 0.25, 0.25, 0.25], ["Ga", "8g", 0.1994, 0, 0]], "relaxed_in": "r²SCAN", "starting_structure": "a calculated one from the Alexandria database"}, "values": {"sites": {"Sc1": {"Vzz_1e21_V_per_m2": 1.95, "asymmetry": 0.05, "isotope": "45Sc", "quadrupole_coupling_size_MHz": 10.4, "highest_NQR_line_MHz": 2.22}, "Sc2": {"Vzz_1e21_V_per_m2": 3.9, "asymmetry": 0.07, "isotope": "45Sc", "quadrupole_coupling_size_MHz": 20.8, "highest_NQR_line_MHz": 4.45}, "Co": {"Vzz_1e21_V_per_m2": 0.79, "asymmetry": 0.57, "isotope": "59Co", "quadrupole_coupling_size_MHz": 8.04, "highest_NQR_line_MHz": 1.66}, "Ga": {"Vzz_1e21_V_per_m2": -2.75, "asymmetry": 0.31, "Vzz_axis": "along a (towards a neighbouring Ga)", "isotope": "69Ga", "quadrupole_coupling_size_MHz": 11.4, "highest_NQR_line_MHz": 5.77}}}, "ground_state": {"method": "r²SCAN", "program": "dft", "energy_above_hull_meV_per_atom": 127, "magnetic_order": "antiferromagnetic"}, "notes_on_the_results": {"notes": ["By Löwdin's projections, Ga's p orbital along the axis of Vzz holds 0.88 electrons, and the two across it 0.98 each on average. These counts move charge from anions to cations, so they compare only between sites with like neighbours, and to about 0.03 electron. In our tests an imbalance of under 0.2 electron followed the gradient poorly.", "At Sc1, Sc2 and Co, a coarser mesh of k-points may change the gradient by up to a quarter, or by 0.04 × 10²¹ V/m² where it is small.", "The remaining notes are on the crystal's structure and ground state.", "The crystal's relaxation began in space group C2/m with 10 atoms in the primitive cell, and ended within 0.03 Å of the higher symmetry of space group Fmmm."]}, "run_times": {"this_property": ["r²SCAN single point with electric field gradients, 4 runs (20 atoms, spin-polarised): from 2.1 min (240 k-points) to 4.3 min (576 k-points) on 16 vCPUs (AMD EPYC), summing to 12 min.", "r²SCAN single point, 2 runs (20 atoms, 240 k-points, spin-polarised): 2.1 to 3.9 min each on 16 vCPUs (AMD EPYC).", "Together these used 4.7 vCPU-hours."]}}